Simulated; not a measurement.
{"formula": "Mg2Mo3O8", "space_group": "P6_3mc", "property": "phonon spectrum", "method": {"name": "harmonic phonons by finite displacements in r²SCAN+U", "program": "The DFT code for the forces and phonopy 4.13 for the interpolation, with our own scripts for the force constants and sums", "known_error": "In our tests of r²SCAN on insulators without moments, the highest optical frequency at Γ, without any longitudinal shift, was typically 1.3% from the measured one (91 crystals) and the entropy at 298 K 1.2% (62), with nine in ten within about 6 and 4%, but one soft polar mode was 30% too low."}, "notes": ["The force constants are from frozen waves at 4 distinct wavevectors, on a superlattice that is at least 11 Å across.", "The LO–TO splitting is from Born charges and ε∞ found by perturbation theory with r²SCAN+U.", "The optical frequencies at Γ are without the shift of the longitudinal modes.", "The sums over the modes are given whether or not the crystal survives to each temperature, and leave out anharmonicity and thermal expansion.", "An instability between the calculated wavevectors could be missed, as could a weak one to a uniform strain.", "The Debye temperature is that of a Debye spectrum with the same mean frequency, and can lie far from the usual one, which rests on the sound waves.", "The dispersion's lines are in the reciprocal axes of the conventional cell, and run from Γ up to the wave that doubles the primitive cell. A point with * is interpolated, which is least sure for the lowest branches, and can make a real mode imaginary. At ζ = 0 the longitudinal modes have their shift for that direction.", "The remaining notes are on the crystal's structure and ground state.", "A U works against bonds between atoms of Mo or W, and favours moments in their place. There are such bonds in this crystal, whose energy above the hull may therefore be much too high, unless the competing phases have them too.", "In our tests on oxides, the gap in r²SCAN with a U missed measured ones by 0.5 eV on average, and was about as often too wide as too narrow."], "values": {"has_imaginary_modes": false, "highest_frequency_cm-1": 855, "optical_frequencies_at_gamma_cm-1": [79, 79, 150, 151, 157, 201, 201, 203, 203, 223, 223, 239, 239, 273, 273, 279, 279, 285, 285, 303, 318, 330, 330, 350, 350, 353, 358, 372, 372, 379, 380, 380, 381, 382, 393, 399, 400, 407, 407, 441, 441, 443, 443, 457, 457, 469, 469, 469, 472, 485, 485, 488, 489, 489, 518, 518, 518, 518, 530, 587, 587, 587, 589, 589, 591, 653, 671, 741, 751, 751, 757, 757, 758, 809, 853], "highest_longitudinal_frequency_at_gamma_cm-1": 855, "frequencies_at_zone_boundary_cm-1": {"A": [53, 53, 53, 53, 106, 106, 151, 151, 203, 203, 203, 203, 231, 231, 231, 231, 274, 274, 274, 274, 308, 308, 308, 308, 310, 310, 358, 358, 358, 358, 376, 376, 380, 380, 393, 393, 398, 398, 398, 398, 400, 400, 443, 443, 443, 443, 462, 462, 462, 462, 470, 470, 487, 487, 487, 487, 518, 518, 518, 518, 531, 531, 588, 588, 588, 588, 596, 596, 665, 665, 754, 754, 754, 754, 755, 755, 854, 854], "M": [113, 120, 124, 132, 144, 165, 166, 173, 182, 183, 201, 204, 219, 238, 266, 266, 269, 272, 280, 300, 301, 303, 306, 309, 311, 327, 334, 342, 354, 360, 364, 366, 367, 367, 379, 390, 401, 403, 404, 411, 412, 418, 420, 424, 426, 427, 439, 451, 452, 454, 463, 474, 486, 488, 488, 497, 510, 510, 513, 515, 553, 575, 578, 580, 591, 620, 621, 626, 640, 648, 731, 736, 746, 748, 784, 793, 802, 804], "L": [116, 116, 125, 125, 150, 150, 168, 168, 192, 192, 203, 203, 226, 226, 271, 271, 274, 274, 283, 283, 301, 301, 306, 306, 316, 316, 339, 339, 357, 357, 362, 362, 376, 376, 379, 379, 403, 403, 412, 412, 416, 416, 421, 421, 425, 425, 442, 442, 459, 459, 462, 462, 486, 486, 495, 495, 512, 512, 512, 512, 575, 575, 577, 577, 595, 595, 626, 626, 642, 642, 734, 734, 747, 747, 790, 790, 803, 803]}, "dispersion_cm-1": {"(ζ, 0, 0)": {"ζ = 0": [0, 0, 0, 79, 79, 150, 151, 157, 201, 203, 203, 204, 223, 223, 239, 239, 273, 277, 279, 279, 285, 285, 303, 318, 330, 331, 350, 353, 358, 358, 372, 372, 379, 380, 381, 382, 390, 393, 399, 400, 407, 407, 441, 441, 443, 456, 457, 457, 469, 469, 472, 474, 485, 488, 489, 489, 503, 518, 518, 518, 530, 587, 587, 587, 589, 589, 591, 617, 653, 671, 741, 751, 757, 757, 758, 779, 809, 853], "ζ = 1/4*": [62, 69, 101, 133, 134, 140, 159, 163, 186, 192, 192, 203, 220, 239, 249, 252, 267, 277, 281, 285, 285, 297, 308, 321, 323, 330, 338, 348, 353, 362, 364, 371, 372, 379, 385, 387, 392, 395, 397, 410, 411, 412, 430, 435, 435, 443, 446, 455, 455, 465, 471, 472, 488, 489, 492, 493, 508, 514, 515, 520, 537, 581, 584, 584, 590, 601, 603, 625, 650, 657, 736, 745, 748, 753, 774, 782, 803, 833], "ζ = 1/2": [113, 120, 124, 132, 144, 165, 166, 173, 182, 183, 201, 204, 219, 238, 266, 266, 269, 272, 280, 300, 301, 303, 306, 309, 311, 327, 334, 342, 354, 360, 364, 366, 367, 367, 379, 390, 401, 403, 404, 411, 412, 418, 420, 424, 426, 427, 439, 451, 452, 454, 463, 474, 486, 488, 488, 497, 510, 510, 513, 515, 553, 575, 578, 580, 591, 620, 621, 626, 640, 648, 731, 736, 746, 748, 784, 793, 802, 804]}, "(ζ, ζ, 0)": {"ζ = 0": [0, 0, 0, 79, 79, 150, 151, 157, 201, 203, 203, 204, 223, 223, 239, 239, 273, 277, 279, 279, 285, 285, 303, 318, 330, 331, 350, 353, 358, 358, 372, 372, 379, 380, 381, 382, 390, 393, 399, 400, 407, 407, 441, 441, 443, 456, 457, 457, 469, 469, 472, 474, 485, 488, 489, 489, 503, 518, 518, 518, 530, 587, 587, 587, 589, 589, 591, 617, 653, 671, 741, 751, 757, 757, 758, 779, 809, 853], "ζ = 1/3*": [129, 145, 146, 146, 159, 159, 161, 170, 176, 176, 187, 187, 227, 254, 254, 258, 269, 269, 292, 292, 304, 304, 311, 316, 316, 330, 340, 340, 353, 353, 355, 366, 367, 377, 380, 380, 404, 404, 404, 404, 413, 413, 415, 421, 425, 425, 448, 448, 455, 455, 456, 475, 484, 484, 509, 509, 511, 511, 519, 519, 529, 563, 589, 589, 593, 620, 621, 621, 636, 636, 730, 733, 750, 750, 782, 796, 798, 798], "ζ = 1/2": [113, 120, 124, 132, 144, 165, 166, 173, 182, 183, 201, 204, 219, 238, 266, 266, 269, 272, 280, 300, 301, 303, 306, 309, 311, 327, 334, 342, 354, 360, 364, 366, 367, 367, 379, 390, 401, 403, 404, 411, 412, 418, 420, 424, 426, 427, 439, 451, 452, 454, 463, 474, 486, 488, 488, 497, 510, 510, 513, 515, 553, 575, 578, 580, 591, 620, 621, 626, 640, 648, 731, 736, 746, 748, 784, 793, 802, 804]}, "(0, 0, ζ)": {"ζ = 0": [0, 0, 0, 79, 79, 150, 151, 157, 201, 201, 203, 203, 223, 223, 239, 239, 273, 273, 279, 279, 285, 285, 304, 318, 330, 330, 350, 350, 358, 372, 372, 379, 380, 380, 381, 382, 388, 399, 400, 404, 407, 407, 441, 441, 443, 443, 457, 457, 469, 469, 469, 472, 485, 485, 489, 489, 518, 518, 518, 518, 530, 530, 587, 587, 589, 589, 591, 603, 657, 671, 751, 751, 752, 757, 757, 758, 853, 855], "ζ = 1/4*": [28, 28, 56, 72, 72, 143, 150, 151, 202, 202, 203, 203, 225, 225, 237, 237, 273, 273, 276, 276, 293, 293, 305, 315, 323, 323, 351, 351, 364, 367, 367, 379, 381, 385, 385, 387, 387, 399, 400, 401, 405, 405, 442, 442, 443, 443, 458, 458, 466, 466, 469, 471, 486, 486, 489, 489, 518, 518, 518, 518, 530, 531, 587, 587, 589, 589, 592, 600, 660, 669, 752, 752, 753, 756, 756, 757, 853, 854], "ζ = 1/2": [53, 53, 53, 53, 106, 106, 151, 151, 203, 203, 203, 203, 231, 231, 231, 231, 274, 274, 274, 274, 308, 308, 308, 308, 310, 310, 358, 358, 358, 358, 376, 376, 380, 380, 393, 393, 398, 398, 398, 398, 400, 400, 443, 443, 443, 443, 462, 462, 462, 462, 470, 470, 487, 487, 487, 487, 518, 518, 518, 518, 531, 531, 588, 588, 588, 588, 596, 596, 665, 665, 754, 754, 754, 754, 755, 755, 854, 854]}}, "density_of_states": {"bin_width_cm-1": 50, "percent_of_modes": [0, 2, 4, 9, 4, 9, 9, 12, 13, 10, 7, 6, 5, 1, 4, 4, 2, 0]}, "mean_frequency_cm-1": 417, "mean_frequency_by_element_cm-1": {"Mg": 339, "Mo": 282, "O": 486}, "debye_temperature_of_the_mean_frequency_K": 799, "widest_gap_cm-1": 59, "branch_groups": [{"branches": 12, "range_cm-1": [0, 205], "kinetic_energy_percent": {"Mo": 71, "O": 22}}, {"branches": 40, "range_cm-1": [219, 476], "kinetic_energy_percent": {"O": 56, "Mg": 25, "Mo": 19}}, {"branches": 8, "range_cm-1": [483, 521], "kinetic_energy_percent": {"O": 89}}, {"branches": 8, "range_cm-1": [528, 628], "kinetic_energy_percent": {"O": 85}}, {"branches": 2, "range_cm-1": [636, 671], "kinetic_energy_percent": {"O": 90}}, {"branches": 8, "range_cm-1": [730, 855], "kinetic_energy_percent": {"O": 91}}], "zero_point_energy_meV_per_atom": 77.5, "vibrational_free_energy_meV_per_atom": {"50 K": 77, "100 K": 77, "200 K": 71, "298 K": 60, "600 K": -10, "1000 K": -157}, "vibrational_entropy_J_per_K_mol_atoms": {"50 K": 0.5, "100 K": 2.4, "200 K": 8.4, "298 K": 14.6, "600 K": 29.0, "1000 K": 41.0}, "isochoric_heat_capacity_J_per_K_mol_atoms": {"50 K": 1.2, "100 K": 5.0, "200 K": 13.0, "298 K": 17.8, "600 K": 22.7, "1000 K": 24.1}, "isochoric_specific_heat_at_298_K_J_per_g_K": 0.497, "mean_on_site_force_constant_N_per_m": {"Mg": 182, "Mo": 593, "O": 250}, "rms_displacement_along_one_axis_at_298_K_Å": {"Mg": 0.069, "Mo": 0.053, "O": 0.069}, "rms_displacement_along_one_axis_at_0_K_Å": {"Mg": 0.048, "Mo": 0.029, "O": 0.051}, "rms_displacement_by_axis_at_298_K_Å": {"Mg": {"c": 0.066, "perpendicular to c": 0.071}, "Mo": {"c": 0.056, "perpendicular to c": 0.051}, "O": {"c": 0.07, "perpendicular to c": 0.068}}}, "structure": {"cell": {"a": 5.764, "c": 9.91}, "sites": [["Mg", "2b", "1/3", "2/3", 0], ["Mg", "2b", "1/3", "2/3", 0.4347], ["Mo", "6c", 0.1456, 0.8544, 0.6964], ["O", "2a", 0, 0, 0.0532], ["O", "2b", "1/3", "2/3", 0.8021], ["O", "6c", 0.1677, 0.8323, 0.3128], ["O", "6c", 0.4873, 0.5127, 0.5801]], "relaxed_in": "r²SCAN+U (U = 2.7 eV on Mo)", "starting_structure": "a measured one from the Crystallography Open Database"}, "ground_state": {"method": "r²SCAN+U", "program": "dft", "energy_above_hull_meV_per_atom": 68, "magnetic_order": "none"}, "notes_on_the_results": {"notes": ["The zone's boundary is listed only where a wave doubles the cell. The softest mode there has 67% of its kinetic energy on Mo and 26% on O, and moves the atoms mostly perpendicular to c."]}, "run_times": {"this_property": ["r²SCAN+U single point (26 atoms, 144 k-points): 33 s on 4 vCPUs (AMD EPYC).", "r²SCAN+U single point, 76 runs: from 19 s (26 atoms, 144 k-points) to 96 s (52 atoms, 72 k-points) on 16 vCPUs, summing to 74 min.", "r²SCAN+U DFPT permittivity and Born charges with their ground state (26 atoms, 75 k-points, 144-point k-mesh for the field's response in a reduced basis): 73 s on one H100 GPU.", "phonopy, phonon spectrum and thermal properties from given force constants (26 atoms): 7 s on 4 vCPUs (AMD EPYC).", "phonopy, phonon density of states from given force constants (26 atoms): 4 s on 4 vCPUs (Intel Xeon).", "phonopy, phonon dispersion from given force constants (26 atoms): 2 s on 4 vCPUs (Intel Xeon).", "Together these used 20 vCPU-hours and 73 s of an H100."]}}